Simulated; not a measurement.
{"film": "amorphous LaAlO₃", "guest": "Au", "charge": "+1", "method": "Plane-wave PAW DFT in our DFT code, at Γ, in fixed periodic cells with one added atom of the guest. Many starts were proposed by a learned potential, and r²SCAN found every structure here, with a cutoff of 330 eV, coarse grids and a held total spin. Energies are single points at those structures, with a free spin and the program's search for lower electronic states, in r²SCAN, r²SCAN+rVV10 and PBEsol at 570 eV, and in HSE06 and DD-PBE0 at 510 eV. (The cutoffs are smooth, and the program's warnings quote their upper ends, 10% higher.) Another method may prefer another site, spin or path than r²SCAN's. DD-PBE0 is PBE0 with 1/ε∞ of exact exchange, here 0.29. A full shell with a wide gap was tested for a magnetic state only in r²SCAN. There is no spin–orbit coupling, and no thermal or zero-point term. A cell's highest filled and lowest empty Kohn–Sham levels are given where they lie at the guest, shifted for its images, which can put them outside the gap.", "cells": "The film is modelled by 6 periodic cells, with no surface, which were chosen from 8 for a low energy and a wide gap. First the learned potential PET-MAD-S 1.6 quenched them from the melt at a median rate of about 60 K/ps, with springs to keep hot anions from pairing. r²SCAN, in an earlier build of our DFT code, then aged each by keeping whichever of over 100 local disturbances lowered it, and r²SCAN+rVV10 relaxed it to zero stress. This record uses 2 of them.", "check_against_measurements": "This film and charge haven't been checked. In the method's main check, which it missed, singly charged ions' barriers in SiO₂ and As₂Se₃ were about a quarter too low. Six looser comparisons were from 56% too low to 31% too high, and four disputed or doubtful measurements were missed by factors of 2 to 9.", "known_errors": "Cells' barriers scatter by a median 21% of their mean. A missed chain leaves a barrier too high, and a missed site too low. Searched twice as hard from another seed, 11 barriers under 2.8 eV moved by a mean of 7% (37% at worst). Higher ones are usually too high: 11 moved by a mean of 12% (39% at worst), mostly downwards. The RPA, at r²SCAN's structures, differed from 113 full shells' barriers by a mean of 4%, and VASP's r²SCAN from 14 barriers by 1%. In cells four times as large, 9 barriers at charge +1 moved by a mean of 1.4%, and 3 other saddles weren't found again. Real films have rarer and deeper traps, and other defects, than a few small cells do.", "film_alone": {"atoms_in_a_cell": {"Al": 21, "La": 21, "O": 63}, "density_g_per_cm3": 4.99, "r²SCAN_permittivity_at_Γ_as_a_median_of_three_cells": {"static": 16.14, "optical": 3.48}, "gap_at_Γ_eV": {"r²SCAN": 4.15, "r²SCAN+rVV10": 4.06, "PBEsol": 3.61, "HSE06": 5.2, "DD-PBE0": 6.3}}, "definitions": "A cell's barrier is the highest top on the lowest chain of hops found that takes the guest from its lowest site to a site at least 10 Å away, and counts from the lowest site. The search, in r²SCAN, pulled the guest from the low sites in many directions, ran elastic bands between some of them, converged the saddles that mattered, and relaxed to both sides of each. The other methods were run only at the first site and r²SCAN's one or two highest tops, so they can miss their own highest. It's that atom's own barrier, with no field and no other defect. The charge is the whole cell's, and the barrier has no correction for its images. The film's strain energy is that of its atoms as they stand, with the guest taken away, over the untouched film. Its lasting change compares the last site with the first, each emptied and relaxed. Two of the film's atoms count as bonded up to 0.33 Å over their covalent radii's sum, unless both are Si, Ge, B or P and they share two or more N, O or C neighbours. A bond is listed as broken or made only if their distance also changes by over 0.5 Å, and a metal's contacts with metals, Si or Ge aren't listed.", "this_charge's_mean_energy_over_the_stablest_at_mid-gap_eV": {"r²SCAN": 0.0, "HSE06": 0.0}, "mean_barrier_eV": {"r²SCAN": 2.33, "r²SCAN+rVV10": 2.35, "PBEsol": 2.01, "HSE06": 2.3, "DD-PBE0": 2.33}, "methods_spread_percent_of_r²SCAN's": 15, "methods_agree_on_the_cells'_order": true, "rates": {"about": "log₁₀ of the rate a second of such a move, from each method's mean barrier, with an assumed prefactor of 10¹³ a second, no field, and the film and the charge unchanged. An error of 0.2 eV is 1.5 powers of ten at 400 °C.", "100 °C": {"r²SCAN": -18.5, "r²SCAN+rVV10": -18.7, "PBEsol": -14.1, "HSE06": -18.1, "DD-PBE0": -18.5, "r²SCAN's_slowest_and_fastest_cells": [-21.4, -15.5]}, "400 °C": {"r²SCAN": -4.4, "r²SCAN+rVV10": -4.6, "PBEsol": -2.0, "HSE06": -4.2, "DD-PBE0": -4.4, "r²SCAN's_slowest_and_fastest_cells": [-6.1, -2.8]}}, "by_cell": {"cell 1": {"search": "12 paths that a learned potential proposed, 374 pulls and 21 bands met 200 sites and 53 converged saddles, in 15,768 force calls, of which the last 3,759 gained little or nothing. It had gone on from a lower site that was found after it first ended.", "barrier_eV": {"r²SCAN": 2.55, "r²SCAN+rVV10": 2.58, "PBEsol": 2.04, "HSE06": 2.4, "DD-PBE0": 2.45}, "r²SCAN": {"lowest_site": {"film's_bonds_changed": {"broken": {"Al–O": 1, "La–O": 8}, "made": {"La–O": 13}}, "neighbours_Å": "O 2.00, O 2.05, La 3.07", "guest's_Bader_charge_e": 0.33, "cell's_moment_μB": 0, "film's_strain_energy_eV": 1.32, "atoms_within_3.6_Å_of_the_guest_xyz": "O -0.55 -1.00 -1.64; O 0.44 0.44 1.96; Al 1.91 -0.58 1.91; O 2.29 -1.61 0.56; Al -1.43 -2.44 -1.07; O -2.89 0.79 -0.52; La -1.99 -0.61 2.25; O -0.88 2.90 1.08; O -2.23 -2.42 0.52; O -0.95 1.89 -2.63; O 3.08 0.70 1.67"}, "highest_top": {"distance_from_the_lowest_site_Å": 7.4, "film's_bonds_changed_since_then": {"broken": {"Al–O": 1, "La–O": 13}, "made": {"Al–O": 1, "La–O": 10}}, "neighbours_Å": "O 2.07, O 2.18, Al 2.54, O 2.57, O 2.61, La 2.81, La 2.96, La 3.11", "guest's_Bader_charge_e": 0.31, "cell's_moment_μB": 0, "highest_filled_level": {"over_the_film's_valence_edge_eV": 0.12, "share_on_the_guest": 0.35}, "lowest_empty_level": {"over_the_film's_valence_edge_eV": 3.43, "share_on_the_guest": 0.25}, "film's_strain_energy_eV": 2.42, "atoms_within_3.6_Å_of_the_guest_xyz": "O -1.67 0.56 1.08; O 1.18 -1.82 -0.22; Al 0.13 -1.92 -1.66; O 1.58 1.69 -1.13; O -0.21 -0.38 -2.58; O 1.91 0.37 1.88; La 0.22 2.17 1.78; La 0.35 -1.45 2.56; La -2.54 -0.15 -1.80; O -1.54 -2.45 -1.34; Al 3.01 0.84 -1.67; O -1.16 -3.07 1.47"}, "hops": [{"top_eV": 2.06, "neighbours_at_the_top_Å": "O 2.00, O 2.01, La 2.83", "next_site_eV": 0.79, "neighbours_there_Å": "O 1.99, O 2.04", "guest_moves_Å": 2.0, "film's_largest_move_Å": 2.9, "lesser_sites_passed": 2}, {"top_eV": 2.33, "neighbours_at_the_top_Å": "O 2.06, O 2.15, O 2.34, O 2.51, La 2.80, La 2.90", "next_site_eV": 0.98, "neighbours_there_Å": "O 2.00, O 2.03, La 3.04", "guest_moves_Å": 5.6, "film's_largest_move_Å": 1.1, "lesser_sites_passed": 9}, {"top_eV": 2.52, "neighbours_at_the_top_Å": "O 2.03, O 2.24, O 2.45, La 2.81, La 2.95", "next_site_eV": 1.49, "neighbours_there_Å": "O 1.98, O 2.01, La 2.86", "guest_moves_Å": 2.9, "film's_largest_move_Å": 1.2, "lesser_sites_passed": 2}, {"top_eV": 2.55, "neighbours_at_the_top_Å": "O 2.07, O 2.18, Al 2.54, O 2.57, O 2.61, La 2.81, La 2.96, La 3.11", "next_site_eV": 1.38, "neighbours_there_Å": "O 2.01, O 2.07, La 3.01", "guest_moves_Å": 3.4, "film's_largest_move_Å": 1.0, "lesser_sites_passed": 3}, {"top_eV": 2.09, "neighbours_at_the_top_Å": "O 1.97, O 2.33, O 2.38, Al 2.52, La 2.85", "next_site_eV": 0.82, "neighbours_there_Å": "O 2.03, O 2.04, O 2.54, La 2.77", "guest_moves_Å": 3.0, "film's_largest_move_Å": 0.9, "lesser_sites_passed": 2}, {"top_eV": 1.43, "neighbours_at_the_top_Å": "O 2.06, O 2.36, O 2.39, La 2.90", "next_site_eV": 0.24, "neighbours_there_Å": "O 2.00, O 2.01, La 3.12", "guest_moves_Å": 1.9, "film's_largest_move_Å": 1.8, "lesser_sites_passed": 1}], "film's_bonds_changed_at_the_end": {"broken": {"La–O": 15}, "made": {"Al–O": 1, "La–O": 11}}, "lasting_change_in_the_film_eV": 0.65}}, "cell 2": {"search": "9 paths that a learned potential proposed, 272 pulls and 17 bands met 131 sites and 46 converged saddles, in 9,806 force calls, of which the last 3,943 gained little or nothing.", "barrier_eV": {"r²SCAN": 2.11, "r²SCAN+rVV10": 2.11, "PBEsol": 1.98, "HSE06": 2.19, "DD-PBE0": 2.21}, "r²SCAN": {"lowest_site": {"film's_bonds_changed": {"broken": {"La–O": 7}, "made": {"La–O": 8}}, "neighbours_Å": "O 2.02, O 2.02", "guest's_Bader_charge_e": 0.27, "cell's_moment_μB": 0, "film's_strain_energy_eV": 1.21, "atoms_within_3.6_Å_of_the_guest_xyz": "O 1.78 0.76 0.57; O -1.63 -0.46 -1.10; Al -0.71 -0.71 -2.60; Al 2.52 -0.73 1.20; O -0.53 2.68 -1.07; La 2.06 1.48 -1.77; O 1.44 -1.67 2.21; O 0.34 0.60 -3.17; O -2.85 1.32 0.86; O 0.13 -2.24 -2.44; Al -2.02 1.16 2.37; O -0.61 2.17 2.50; La -2.61 1.85 -1.36; La -3.15 -1.40 0.51"}, "highest_top": {"distance_from_the_lowest_site_Å": 3.7, "film's_bonds_changed_since_then": {"broken": {"La–O": 9}, "made": {"La–O": 7}}, "neighbours_Å": "O 1.97, O 2.15, O 2.39, La 2.98", "guest's_Bader_charge_e": 0.26, "cell's_moment_μB": 0, "highest_filled_level": {"over_the_film's_valence_edge_eV": 0.65, "share_on_the_guest": 0.36}, "film's_strain_energy_eV": 2.58, "atoms_within_3.6_Å_of_the_guest_xyz": "O -0.27 0.40 1.91; O 1.04 0.86 -1.68; O -0.44 -1.50 -1.81; Al 0.59 -0.42 -2.75; La 2.11 0.33 2.01; La -1.87 -2.31 0.23; O -0.15 3.09 -0.21; Al 0.51 2.56 -1.72; O -3.11 -0.16 0.45; La -1.86 2.19 1.39; Al -3.29 0.65 -1.12"}, "hops": [{"top_eV": 0.68, "neighbours_at_the_top_Å": "O 2.01, O 2.01", "next_site_eV": 0.07, "neighbours_there_Å": "O 1.99, O 2.00", "guest_moves_Å": 0.3, "film's_largest_move_Å": 1.9}, {"top_eV": 1.26, "neighbours_at_the_top_Å": "O 2.07, O 2.46, O 2.49, La 3.05, Al 3.08", "next_site_eV": 0.6, "neighbours_there_Å": "O 2.02, O 2.03, O 2.52, La 2.87", "guest_moves_Å": 2.0, "film's_largest_move_Å": 1.2, "lesser_sites_passed": 1}, {"top_eV": 2.11, "neighbours_at_the_top_Å": "O 1.97, O 2.15, O 2.39, La 2.98", "next_site_eV": 0.43, "neighbours_there_Å": "O 2.02, O 2.02, O 2.52, Al 2.77", "guest_moves_Å": 4.0, "film's_largest_move_Å": 1.1, "lesser_sites_passed": 6}, {"top_eV": 1.71, "top_is": "the highest point of a pull or a band, as no saddle converged", "neighbours_at_the_top_Å": "O 2.06, O 2.16, O 2.46, O 2.47, La 2.79", "next_site_eV": 0.88, "neighbours_there_Å": "O 2.03, O 2.03, O 2.47, La 2.83, La 3.21, La 3.28", "guest_moves_Å": 1.4, "film's_largest_move_Å": 1.1, "lesser_sites_passed": 1}, {"top_eV": 1.78, "neighbours_at_the_top_Å": "O 1.99, O 2.26, O 2.48, La 2.90", "next_site_eV": 0.93, "neighbours_there_Å": "O 1.96, O 1.99", "guest_moves_Å": 3.0, "film's_largest_move_Å": 1.4, "lesser_sites_passed": 2}, {"top_eV": 2.07, "neighbours_at_the_top_Å": "O 2.10, O 2.35, O 2.39, O 2.58, Al 2.65, La 2.82, La 3.00", "next_site_eV": 1.82, "neighbours_there_Å": "O 2.02, O 2.09, O 2.43, La 2.87, La 3.20", "guest_moves_Å": 2.7, "film's_largest_move_Å": 1.0, "lesser_sites_passed": 1}], "film's_bonds_changed_at_the_end": {"broken": {"La–O": 10}, "made": {"La–O": 9}}, "lasting_change_in_the_film_eV": -0.3}}}, "doubts": ["Some of these results are doubtful; see the notes after them."], "notes_on_the_results": {"doubts": ["In cell 1 the guest leaves the film damaged, so a lower way probably exists, which may be a collective one."]}, "run_times": ["further relaxations at one charge, in r²SCAN at the searches' cutoff, in our DFT code, 2 runs (106 atoms): 75 to 82 s each on one H100.", "a stretch of the search for hops, in r²SCAN at the searches' cutoff, in our DFT code, 6 runs (106 atoms): 370 to 640 s each on one H100.", "searches for saddles and their ends with a learned potential, and not DFT, 6 runs (106 atoms): 392 to 742 s each on one shared H100.", "saddles from proposed paths, in r²SCAN at the searches' cutoff, in our DFT code, 3 runs (106 atoms): 101 to 175 s each on one H100.", "bands that could complete a lower chain, in r²SCAN at the searches' cutoff, in our DFT code, 3 runs (106 atoms): 33 to 43 s each on one H100.", "relaxations of the film with the guest taken out, in r²SCAN at the searches' cutoff, in our DFT code, 3 runs (105 atoms): 211 to 446 s each on 4 vCPUs (AMD EPYC, AMD EPYC 9755).", "single points in r²SCAN, with the search for lower states, in our DFT code, 9 runs (105 to 106 atoms): 142 to 617 s each on 8 vCPUs (AMD EPYC 9755).", "single points in r²SCAN, then r²SCAN+rVV10, then PBEsol, with the search for lower states, in our DFT code, 6 runs (106 atoms): 158 to 205 s each on 8 vCPUs (AMD EPYC 9755).", "single points in HSE06, then DD-PBE0, with the search for lower states, in our DFT code, 6 runs (106 atoms): 16 to 28 s each on one H100."]}